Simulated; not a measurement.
{"formula": "Co2P", "space_group": "Pm", "property": "orbital make-up of the electronic states", "method": {"name": "r²SCAN, with Löwdin's projections of the states", "program": "our DFT code", "known_error": "In our tests on 61 crystals, our DFT code and VASP agreed within 0.05 eV on a centre and 1 point on a share nine times in ten, but another choice of orbitals often changes a share by 10 to 60% of itself, and typically moves a centre by 0.1 eV, or by 0.3 for an early metal's d and 0.7 for a metal's p."}, "notes": ["Our DFT code projects the states on free atoms' orbitals, made orthogonal by Löwdin's method, and our own script averages over energy, so counts and shares are approximate.", "A shell's centre is the mean energy of the middle 80% of its filled states, over all its element's atoms, and its marks are the means around their 10% and 90% points. Its count includes its share of the bonds, so a formally empty shell has one too.", "Energies are from the Fermi level, and states are counted down to −12 eV, or −17 for P 3p. A shell may have gaps between its marks, so its centre is a mean and needn't be a level. Weight in a distant band can pull a mark far out, and the centre too.", "Densities of states are of both spins, and are converged to about 5%, except beside narrow peaks and in dips. Those at the Fermi level are averaged over about 0.1 eV, so beside a steep edge they take in its tail.", "The rest of the states lies in shells that aren't named, such as most elements' outer s, or in no orbital, as between the atoms. Most metals' empty p shells aren't projected on, so their neighbours' counts and shares take in part of that weight.", "The remaining notes are on the crystal's structure and ground state.", "The crystal's structure is within 0.1 Å of space group P-6.", "r²SCAN puts the magnetic metals Cr, Fe and Co too low in energy beside many of their compounds, so one that has been made can seem unstable, most of all where that element is among its competing phases.", "A non-collinear magnetic order, of which none was calculated, may be lower.", "r²SCAN can give a metal moments that are too large, or that the real one lacks, and can choose the wrong order."], "caution": "The crystal's structure or ground state is in some doubt; see the notes after the results.", "structure": {"cell": {"a": 5.678, "b": 3.4, "c": 5.69, "beta": 119.65}, "sites": [["Co", "1a", 0, 0, 0], ["Co", "1a", 0.252, 0, 0.5182], ["Co", "1a", 0.5178, 0, 0.273], ["Co", "1b", 0.2833, 0.5, 0.8777], ["Co", "1b", 0.6391, 0.5, 0.6684], ["Co", "1b", 0.846, 0.5, 0.2411], ["P", "1a", 0.5895, 0, 0.9301], ["P", "1a", 0.9233, 0, 0.597], ["P", "1b", 0.2536, 0.5, 0.2601]], "relaxed_in": "r²SCAN", "starting_structure": "a calculated one from the Materials Project"}, "values": {"filled_shells": {"Co 3d": {"electrons_per_atom": 7.9, "centre_eV": -2.25, "lower_mark_eV": -4.9, "upper_mark_eV": -0.7}, "P 3p": {"electrons_per_atom": 3.7, "centre_eV": -5.76, "lower_mark_eV": -7.8, "upper_mark_eV": -2.7}}, "states_at_the_fermi_level_per_eV_per_atom": 0.16, "mean_states_per_eV_per_atom_in_ranges_from_the_fermi_level": {"−1.5 to 0 eV": 1.27, "−0.3 to 0 eV": 0.64, "0 to 0.3 eV": 0.2, "0 to 1.5 eV": 0.52}, "shares_at_the_fermi_level_percent": {"Co 3d": 85, "P 3p": 8, "the rest": 6}, "states_at_the_fermi_level_per_eV_per_atom_of_its_element": {"Co 3d": 0.21, "P 3p": 0.042}}, "ground_state": {"method": "r²SCAN", "program": "our DFT code", "energy_above_hull_meV_per_atom": 59, "magnetic_order": "antiferromagnetic"}, "notes_on_the_results": {"notes": ["Within 1.5 eV of the Fermi level the density of states, per eV and atom and averaged over about 0.1 eV, is highest (2.12) at the lower end of that range. Within 1.5 eV of the Fermi level it is lowest (0.13) at +0.10 eV.", "The remaining notes are on the crystal's structure and ground state.", "The crystal's relaxation began in space group P-62m with 9 atoms in the primitive cell, and didn't keep that symmetry.", "The crystal lies 59 meV per atom above another structure of this formula, one built by analogy with a form of Rh₂P, in space group Fm-3m.", "Another structure of this formula, a measured one (COD 9009202) in space group Pnma, lies 9 meV per atom below the crystal.", "The ground state's bands, in r²SCAN, touch or overlap only slightly, and that functional can close a real gap."]}, "run_times": {"this_property": ["Our DFT code, r²SCAN single point with density of states (18 atoms, 264 k-points, 1,596-point k-mesh for the density of states, spin-polarised): 5.7 min on 16 vCPUs (AMD EPYC)."]}}